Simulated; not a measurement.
{"formula": "Zr6CBi", "space_group": "R-3", "property": "plasma frequency and Fermi velocity", "method": {"name": "r²SCAN", "program": "The DFT code and BoltzTraP2 26.3.1", "known_error": "In our tests on 28 metals, its plasma frequencies missed the measured ones by 13% in the median and were mostly too high, most of all in the magnets Fe and FeSn, at 1.7 and 2.6 times the measured."}, "notes": ["BoltzTraP2 interpolated the bands from 690 irreducible k-points. The sums over the Fermi surface are at 300 K, without spin–orbit coupling. The plasma frequency is Drude's, unscreened. All electrons are taken to have one mean free path λ, which isn't calculated. Correlations that make electrons heavier are left out."], "values": {"plasma_frequency_eV": 2.28, "rms_fermi_velocity_1e5_m_per_s": 3.25, "resistivity_times_mean_free_path_1e-16_ohm_m2": 32.4, "lowest_plasma_frequency_eV": 2.17, "highest_plasma_frequency_eV": 2.48, "resistivity_times_mean_free_path_along_best_axis_1e-16_ohm_m2": 27.0, "resistivity_times_mean_free_path_along_worst_axis_1e-16_ohm_m2": 35.9}, "structure": {"cell": {"a": 8.792, "c": 7.68}, "sites": [["Zr", "18f", 0.0801, 0.5076, 0.818], ["C", "3a", 0, 0, 0], ["Bi", "3b", 0, 0, 0.5]], "relaxed_in": "r²SCAN", "starting_structure": "a calculated one from the Alexandria database"}, "ground_state": {"method": "r²SCAN", "program": "dft", "energy_above_hull_meV_per_atom": 68, "magnetic_order": "none"}, "notes_on_the_results": {"notes": ["The plasma frequency is 2.17 eV in the ab plane and 2.48 along c, with a root mean square of 2.28. On their own k-mesh, these sums have 0.40 states per eV and atom at the Fermi level.", "The resistivity times λ is 35.9 × 10⁻¹⁶ Ω m² in the ab plane and 27.0 along c, with a harmonic mean of 32.4."]}, "run_times": {"this_property": ["r²SCAN single point with band energies, 5 runs (8 atoms, 7×7×7 k-mesh): from 7 s (bands at 90 k-points) to 18 s (bands at 320 k-points) on 16 vCPUs (AMD EPYC), summing to 69 s.", "BoltzTraP2, band interpolation and Boltzmann transport, 3 runs (8 atoms, 5 bands): from 3 s (90 irreducible k-points) to 4 s (690 irreducible k-points) on 4 vCPUs (Intel Xeon), summing to 10 s.", "Together these used 19 vCPU-minutes."]}}